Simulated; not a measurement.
{"formula": "CaCN2", "space_group": "R-3m", "property": "Bader charges", "method": {"name": "r²SCAN, with Bader's analysis of the density", "program": "our DFT code", "known_error": "In our tests on over 100 crystals, our DFT code's and VASP's mean charges of an element differed by 0.01 e in the median, and by about 0.3 e at most, in perchlorates, where our DFT code's match a calculation with all the electrons."}, "notes": ["A Bader charge is not an oxidation state: in a salt it's usually smaller, and in an alloy it also counts how the atoms share the space.", "Our own script averages the atoms' charges, and gives any maximum of the density on a bond between two like atoms of a non-metal or metalloid to those atoms.", "The remaining notes are on the crystal's structure and ground state.", "The gap in r²SCAN is typically 20 to 30% too narrow, by our tests."], "values": {"mean_charges_e": {"Ca": 1.6, "C": 1.74, "N": -1.67}, "mean_basin_volumes_Å3": {"Ca": 12.4, "C": 7.5, "N": 19.0}}, "structure": {"cell": {"a": 3.683, "c": 14.795}, "sites": [["Ca", "3a", 0, 0, 0], ["C", "3b", 0, 0, 0.5], ["N", "6c", 0, 0, 0.417]], "relaxed_in": "r²SCAN", "starting_structure": "a measured one from the Crystallography Open Database"}, "ground_state": {"method": "r²SCAN", "program": "our DFT code", "energy_above_hull_meV_per_atom": 0, "magnetic_order": "none"}, "run_times": {"this_property": ["Our DFT code, r²SCAN single point with Bader charges (4 atoms, 700 k-points): 3 s on 4 vCPUs (Intel Xeon)."]}}